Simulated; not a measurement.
{"formula": "Ca3RhAg2", "space_group": "Cmmm", "property": "plasma frequency and Fermi velocity", "method": {"name": "r²SCAN", "program": "The DFT code and BoltzTraP2 26.3.1", "known_error": "In our tests on 28 metals, its plasma frequencies missed the measured ones by 13% in the median and were mostly too high, most of all in the magnets Fe and FeSn, at 1.7 and 2.6 times the measured."}, "notes": ["BoltzTraP2 interpolated the bands from 847 irreducible k-points. The sums over the Fermi surface are at 300 K, without spin–orbit coupling. The plasma frequency is Drude's, unscreened. All electrons are taken to have one mean free path λ, which isn't calculated. Correlations that make electrons heavier are left out."], "values": {"plasma_frequency_eV": 4.18, "rms_fermi_velocity_1e5_m_per_s": 6.29, "resistivity_times_mean_free_path_1e-16_ohm_m2": 19.0, "lowest_plasma_frequency_eV": 4.08, "highest_plasma_frequency_eV": 4.28, "resistivity_times_mean_free_path_along_best_axis_1e-16_ohm_m2": 17.9, "resistivity_times_mean_free_path_along_worst_axis_1e-16_ohm_m2": 20.8}, "structure": {"cell": {"a": 5.045, "b": 15.091, "c": 7.287}, "sites": [["Ca", "4k", 0, 0, 0.2349], ["Ca", "8n", 0, 0.327, 0.2284], ["Rh", "4i", 0, 0.1625, 0], ["Ag", "2b", 0.5, 0, 0], ["Ag", "2c", 0.5, 0, 0.5], ["Ag", "4j", 0, 0.1638, 0.5]], "relaxed_in": "r²SCAN", "starting_structure": "a calculated one from the Alexandria database"}, "ground_state": {"method": "r²SCAN", "program": "dft", "energy_above_hull_meV_per_atom": 34, "magnetic_order": "none"}, "notes_on_the_results": {"notes": ["The plasma frequency is 4.28 eV along a, 4.17 along b and 4.08 along c, with a root mean square of 4.18. On their own k-mesh, these sums have 0.39 states per eV and atom at the Fermi level.", "The resistivity times λ is 17.9 × 10⁻¹⁶ Ω m² along a, 18.6 along b and 20.8 along c, with a harmonic mean of 19.0."]}, "run_times": {"this_property": ["r²SCAN single point with band energies, 7 runs (12 atoms, 160 k-points): from 13 s (bands at 60 k-points) to 36 s (bands at 847 k-points) on 16 vCPUs (AMD EPYC), summing to 2.5 min.", "BoltzTraP2, band interpolation and Boltzmann transport, 4 runs (12 atoms): from 7 s (6 bands, 60 irreducible k-points) to 9 s (8 bands, 847 irreducible k-points) on 4 vCPUs (AMD EPYC), summing to 31 s.", "Together these used 42 vCPU-minutes."]}}